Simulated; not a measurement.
{"formula": "Tl3La2TmS6", "space_group": "C2/m", "property": "relaxed structure and formation energy", "method": {"name": "r²SCAN+rVV10", "program": "our DFT code"}, "notes": ["A learned potential took the relaxation's first steps, and DFT finished it. No distortion of lower symmetry was looked for, except any that an order of spins or orbitals brings, so the crystal may be unstable against one.", "The values with spin–orbit coupling rest on a further run, with no atom moved. All the others leave it out. In our tests on six compounds, our DFT code and VASP differed by 0.01 eV per atom on average in the coupling's effect on the formation energy.", "The hull is built from a list of measured and predicted phases of these elements, in the same method. Most of those were relaxed by a learned potential and then loosely by DFT, which in a few left the potential's cell as it was.", "A label such as Tl1 counts that element's sites, in the structure's order.", "Our list of phases has no other structure of this formula, so none was compared.", "Tm is calculated as trivalent, with its 4f electrons held in the core, so their moment and levels are left out. Its PAW file is pslibrary's, regenerated with an added f projector that was set by agreement with VASP.", "Holding 4f in the core leaves false steps in formation energy from one lanthanide to the next. The energy above the hull mostly cancels these steps. A frozen 4f shell overstates the lanthanides' contraction. In our r²SCAN tests against measured cells, insulators' volumes were typically 2% too large with Pr or Nd and 1 to 2% too small with Dy to Tm, against 0.5% too large with Y, La or Lu. Tm's empty 4f level may really lie below the conduction band, and narrow the gap.", "The gap in r²SCAN+rVV10 is typically 20 to 30% too narrow, by our tests.", "Its values with spin–orbit coupling are our DFT code's without it, plus the changes that VASP finds in r²SCAN, since our DFT code can't add it with our PAW files that hold 4f electrons in the core."], "values": {"formation_energy_eV_per_atom": -1.729, "energy_above_hull_meV_per_atom": 19, "band_gap_eV": 1.9, "gap_is_direct": false, "least_direct_gap_eV": 2.21, "density_g_per_cm3": 6.3, "volume_Å3_per_atom": 27.51, "magnetic_order_without_4f_moments": "none", "formation_energy_with_spin_orbit_eV_per_atom": -1.695, "band_gap_with_spin_orbit_eV": 1.87, "least_direct_gap_with_spin_orbit_eV": 2.09, "dimensions_of_bonding": 3, "is_polar": false, "nearest_neighbours_Å": {"Tm–S": 2.72, "La–S": 2.88, "Tl–S": 3.19}, "neighbours": {"Tl1": "6 S (4 at 3.20 and 2 at 3.32 Å) [TlS₆ octahedron, angles 76 to 104°]", "Tl2": "6 S (2 at 3.19, 2 at 3.21 and 2 at 3.33 Å) [TlS₆ octahedron, angles 76 to 102°]", "La": "6 S (4 at 2.88 and 2 at 2.90 Å) [LaS₆ octahedron, angles 82 to 95°]", "Tm": "6 S (4 at 2.72 and 2 at 2.74 Å) [TmS₆ octahedron]", "S1": "1 Tm at 2.74 Å, 2 La at 2.90 Å and 3 Tl (2 at 3.19 and 1 at 3.32 Å)", "S2": "1 Tm at 2.72 Å, 2 La at 2.88 Å and 3 Tl (1 at 3.20, 1 at 3.21 and 1 at 3.33 Å)"}, "lowest_mixture_of_other_formulas": [{"formula": "Tl3TmS3", "space_group": "P2_1/m", "share_of_atoms": 0.583, "formation_energy_eV_per_atom": -1.183, "structure_is_from": "Alexandria"}, {"formula": "La2S3", "space_group": "Pnma", "share_of_atoms": 0.417, "formation_energy_eV_per_atom": -2.538, "structure_is_from": "the Materials Project"}], "energy_above_that_mixture_meV_per_atom": 19}, "structure": {"cell": {"a": 7.186, "b": 12.428, "c": 7.767, "beta": 107.87}, "sites": [["Tl", "2a", 0, 0, 0], ["Tl", "4g", 0, 0.3322, 0], ["La", "4h", 0, 0.1667, 0.5], ["Tm", "2d", 0, 0.5, 0.5], ["S", "4i", 0.2531, 0, 0.7076], ["S", "8j", 0.2258, 0.3421, 0.7027]], "relaxed_in": "r²SCAN+rVV10", "before_relaxation": {"source": "a calculated one from the Alexandria database", "space_group": "C2/m", "cell": {"a": 7.25, "b": 12.543, "c": 7.845, "beta": 107.88}, "sites": [["Tl", "2a", 0, 0, 0], ["Tl", "4g", 0, 0.3333, 0], ["La", "4h", 0, 0.1668, 0.5], ["Tm", "2d", 0, 0.5, 0.5], ["S", "4i", 0.2503, 0, 0.7038], ["S", "8j", 0.2255, 0.3414, 0.6999]]}}, "notes_on_the_results": {"notes": ["Through its 6 S, each Tl shares edges with 6 Tl, 4 La and 2 Tm, and corners with 4 La and 2 Tm. Through its 6 S, La shares edges with 6 Tl, 3 La and 3 Tm, and corners with 6 Tl. Through its 6 S, Tm shares edges with 6 Tl and 6 La, and corners with 6 Tl.", "The formation energy is relative to hcp Tl, double hcp La, hcp Tm (taken without spin, though weak 5d moments would lower that metal by about 25 meV per atom in r²SCAN with 4f frozen) and orthorhombic S₈.", "No moments survive from a start with parallel spins.", "The band gap is indirect, from the zone-boundary point k = (0, 0, 0.5) to a point near k = (0.65, 0, −0.57). The least direct gap lies at the zone-boundary point k = (0, 0, 0.5). Here k is in the reciprocal axes of the conventional cell.", "In VASP's r²SCAN, the gap with spin–orbit coupling is 1.92 eV, against 1.95 eV without it."], "on_the_method": {"known_error": "On compounds with a large volume per atom in our tests, it missed measured formation enthalpies by 0.06 eV per atom and volumes by 1.7% on average. Its competing phases and elements may have used any of our builds. Put on one zero, their energies agreed within 0.13 meV per atom in nine of ten, but about one magnetic run in fifty ended in another state."}}, "run_times": {"relaxation_and_ground_state": ["The learned potential PET-OMat, first guess at the structure, which DFT may not use (12 atoms): 11 s on 4 vCPUs (AMD EPYC).", "Our DFT code, r²SCAN+rVV10 single point (12 atoms, 30 k-points, spin-polarised): 12 s on 4 vCPUs (AMD EPYC).", "Our DFT code, r²SCAN+rVV10 relaxation, 2 runs (12 atoms): 15 s (135 k-points, 3 steps) and 39 s (30 k-points, 6 steps) on 16 vCPUs (Intel Xeon).", "Our DFT code, r²SCAN+rVV10 single point with band energies, 2 runs (12 atoms, 30 k-points): 12 s (bands at 32 k-points) and 23 s (bands at 78 k-points) on 16 vCPUs (Intel Xeon).", "Our DFT code, r²SCAN+rVV10 single point with band energies (12 atoms, 30 k-points, bands at 10 k-points): 10 s on 4 vCPUs (AMD EPYC)."]}}